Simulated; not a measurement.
{"formula": "SrSi(AsO4)2", "space_group": "C2/m", "property": "spin–orbit splittings at the band edges", "method": {"name": "r²SCAN with spin–orbit coupling", "program": "dft", "known_error": "In our tests on 11 semiconductors with no atom heavier than tellurium, r²SCAN's split-off energies were typically 5% under the measured ones (in Carrier and Wei, arXiv:cond-mat/0403409), while its gaps are usually too narrow, and its spin splittings have had only one test against measurement (Sakano et al., arXiv:1205.3005)."}, "notes": ["The bands, and so the gap, were made self-consistent with spin–orbit coupling, with no atom moved.", "The crystal has an inversion, which with time reversal keeps every level twofold, so no band's spins are split.", "Coordinates of k are in the reciprocal axes of the conventional cell.", "The remaining notes are on the crystal's structure and ground state.", "The gap in r²SCAN is typically 20 to 30% too narrow, by our tests."], "structure": {"cell": {"a": 7.902, "b": 5.207, "c": 7.33, "beta": 93.94}, "sites": [["Sr", "2a", 0, 0, 0], ["Si", "2c", 0, 0, 0.5], ["As", "4i", 0.3672, 0, 0.6992], ["O", "4i", 0.2198, 0, 0.5239], ["O", "4i", 0.3104, 0, 0.9123], ["O", "8j", 0.0066, 0.2365, 0.3214]], "relaxed_in": "r²SCAN", "starting_structure": "a guess, made by putting other elements into a structure that a learned potential had relaxed, and scaling its cell"}, "values": {"r²SCAN_gap_without_the_coupling_eV": 4.3, "r²SCAN_gap_with_the_coupling_eV": 4.3, "valence_top_at": "zone-boundary point k = (1, 0, 0)", "conduction_bottom_at": "Γ", "valence_spin_splitting_meV": 0, "valence_spin_splitting_coefficient_α_eV_Å": 0, "conduction_spin_splitting_meV": 0, "conduction_spin_splitting_coefficient_α_eV_Å": 0}, "ground_state": {"method": "r²SCAN", "program": "dft", "energy_above_hull_meV_per_atom": 71, "magnetic_order": "none"}, "notes_on_the_results": {"notes": ["Without the coupling, neither edge is a threefold level that lies clear of the other bands, so no split-off energy is given."]}, "run_times": {"this_property": ["r²SCAN+SOC single point with band energies (12 atoms, 64 k-points, with a search for the band edges over many further k-points): 13 s on 16 vCPUs (AMD EPYC)."]}}